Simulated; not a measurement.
{"formula": "Li2Al(CO3)(PO4)", "space_group": "P2_1/m", "property": "effective masses", "method": {"name": "r²SCAN without spin–orbit coupling or phonons, as the bare bands' conductivity masses, averaged over each edge's carriers at 300 K", "program": "The DFT code and BoltzTraP2 26.3.1"}, "notes": ["A carrier's mass is the harmonic mean over directions.", "The distance to the next band is the least at one k-point, among the states within 0.1 eV of the edge.", "A density-of-states mass gives the effective density of states at 300 K, and can lie under the conductivity mass where a band isn't parabolic.", "Values are capped at 50 mₑ. A heavier mass is only rough, and the interpolation's noise can make it far too light.", "Coordinates of k are in the reciprocal axes of the conventional cell.", "The remaining notes are on the crystal's structure and ground state.", "The gap in r²SCAN is typically 20 to 30% too narrow, by our tests."], "caution": "Some of these results are doubtful; see the notes after them.", "values": {"electron_mass_mₑ": 22, "electron_masses_by_direction_mₑ": {"along b": 14, "at 10° from the normal to the bc plane": 24, "at 10° from c": 43}, "electron_density_of_states_mass_mₑ": 16, "effective_density_of_conduction_states_at_300_K_per_cm3": 1.6e+21, "conduction_bottom_at": "Γ", "distance_to_the_next_conduction_band_eV": 0.0, "hole_mass_mₑ": 5.5, "hole_masses_by_direction_mₑ": {"along b": 2.0, "at 4° from a": 23, "at 4° from the normal to the ab plane": "over 50"}, "hole_density_of_states_mass_mₑ": 7.7, "effective_density_of_valence_states_at_300_K_per_cm3": 5.4e+20, "valence_top_at": "zone-boundary point k = (0.5, 0, 0)", "distance_to_the_next_valence_band_eV": 0.04}, "structure": {"cell": {"a": 4.949, "b": 6.143, "c": 8.292, "beta": 94.32}, "sites": [["Li", "4f", 0.2216, 0.015, 0.2896], ["Al", "2e", 0.7912, 0.25, 0.1541], ["C", "2e", 0.7336, 0.25, 0.4373], ["P", "2e", 0.2719, 0.25, 0.925], ["O", "2e", 0.1417, 0.25, 0.0883], ["O", "2e", 0.536, 0.25, 0.3224], ["O", "2e", 0.582, 0.25, 0.9629], ["O", "2e", 0.6945, 0.25, 0.5846], ["O", "2e", 0.971, 0.25, 0.3805], ["O", "4f", 0.1821, 0.0505, 0.8259]], "relaxed_in": "r²SCAN", "starting_structure": "a calculated one from the Materials Project"}, "ground_state": {"method": "r²SCAN", "program": "dft", "energy_above_hull_meV_per_atom": 24, "magnetic_order": "none"}, "notes_on_the_results": {"notes": ["Holes, whose edge lies at the zone-boundary point k = (0.5, 0, 0): 2.05 mₑ along b, 23.2 at 4° from a and 73 at 4° from the normal to the ab plane, with a harmonic mean of 5.50. Their density-of-states mass, with all bands and valleys, is 7.69 mₑ. At the edge's own wavevector, the next band lies 0.24 eV lower. Among the states within 0.1 eV of the edge, that vertical distance falls to about 0.04 eV.", "A check of the slopes at some points suggests that the interpolation makes the electrons about 7% too light."], "on_the_method": {"known_error": "We have no test on bands as narrow as its electrons' and holes', whose masses depend strongly on the functional, and whose real carriers often hop as small polarons."}}, "run_times": {"this_property": ["r²SCAN single point with band energies, 6 runs (24 atoms, 36 k-points): from 10 s (bands at 73 k-points) to 63 s (bands at 320 k-points) on 16 vCPUs (Intel Xeon), summing to 3.0 min.", "BoltzTraP2, band interpolation and Boltzmann transport (24 atoms, 7 bands, 644 irreducible k-points): 24 s on 4 vCPUs (AMD EPYC).", "Together these used 49 vCPU-minutes."]}}